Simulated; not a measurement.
{"formula": "MgCo2V2O8", "space_group": "Pm", "property": "refractive index and optical absorption", "method": {"name": "r²SCAN+U by independent particles, moved to HSE06's gap, without excitons, local fields, phonons or spin–orbit coupling", "program": "dft", "known_error": "We have no test on magnets, and in our tests on 54 other crystals with direct gaps over 1.2 eV, it missed the refractive index measured below the gap by 3% on average."}, "notes": ["In a magnet one shift for all transitions is crude, and those within an ion's own shell, which colour many such crystals, are missing.", "The onsets share the error of HSE06's gap. In our tests on 44 magnetic insulators of 3d metals, HSE06 missed the measured gap, mostly an edge of absorption, by 0.7 eV on average, and was usually too wide.", "Coordinates of k are in the reciprocal axes of the conventional cell.", "The remaining notes are on the crystal's structure and ground state.", "The crystal's structure is within 0.1 Å of space group Amm2.", "In our tests on oxides, the gap in r²SCAN with a U missed measured ones by 0.5 eV on average, and was about as often too wide as too narrow.", "r²SCAN+U can choose the wrong magnetic order, or give one to a crystal that really has none.", "With a U, an order of the d orbitals can distort a crystal far more than it really does."], "caution": "The crystal's structure or ground state is in some doubt; see the notes after the results.", "values": {"refractive_index_at_long_wavelengths": 2.1, "electronic_permittivity": 4.41, "refractive_index_at_589_nm": 2.18, "refractive_index_at_589_nm_by_polarisation": {"along b": 2.15, "at 54° from c": 2.16, "at 31° from a": 2.23}, "birefringence_at_long_wavelengths": 0.071, "birefringence_at_589_nm": 0.085, "abbe_number": 19, "onset_of_direct_absorption_at_1_per_μm_eV": 3.78, "onset_above_band_gap_eV": 0.17, "onset_of_direct_absorption_at_10_per_μm_eV": 4.01, "direct_absorption_at_589_nm_per_μm": 0, "efficiency_of_an_ideal_solar_cell_0.5_μm_thick_by_direct_absorption_percent": 0.4}, "structure": {"cell": {"a": 5.134, "b": 6.327, "c": 5.16, "beta": 113.72}, "sites": [["Mg", "1a", 0, 0, 0], ["Co", "2c", 0.3364, 0.2573, 0.6582], ["V", "1a", 0.6822, 0, 0.3121], ["V", "1b", 0.982, 0.5, 0.0154], ["O", "1a", 0.0602, 0, 0.4213], ["O", "1a", 0.5731, 0, 0.9353], ["O", "1b", 0.1164, 0.5, 0.3783], ["O", "1b", 0.6186, 0.5, 0.8842], ["O", "2c", 0.0953, 0.2756, 0.9002], ["O", "2c", 0.566, 0.2089, 0.4245]], "relaxed_in": "r²SCAN+U (U = 2.3 eV on Co and 1 eV on V)", "starting_structure": "a calculated one from the Materials Project"}, "ground_state": {"method": "r²SCAN+U", "program": "dft", "energy_above_hull_meV_per_atom": 84, "magnetic_order": "ferromagnetic", "kind_of_order_is_decided_in_this_method": false}, "notes_on_the_results": {"notes": ["Every transition is moved up by 0.87 eV, which makes the least direct gap 3.68 eV, as in HSE06. The band gap in HSE06 is 3.61 eV, and without a phonon or the flip of a spin nothing is absorbed between the two.", "The transition across r²SCAN+U's least direct gap, at the zone-boundary point k = (0, 0, 0.5), is forbidden or nearly so: its Kane energy 2|p|²/m is under 0.01 eV. The first transition at that point whose mean Kane energy is 1 eV or more lies 2.41 eV higher.", "The polarisations' onsets lie close together: their spread, from where one reaches 1 per μm to where all do, is 0.06 eV.", "Up to 11 eV, the mean ε₂, smoothed by 0.1 eV, has peaks of 5.9 at 6.4 eV and 5.2 at 8.2 eV.", "The remaining notes are on the crystal's structure and ground state.", "The crystal's relaxation began in space group Amm2 with 13 atoms in the primitive cell, and didn't keep that symmetry.", "Another structure of this formula, one from the Materials Project in space group C2/m, lies 65 meV per atom below the crystal.", "The magnetic order is undecided, since the lowest states are too close to rank with confidence.", "The gap depends on the order: in r²SCAN+U and on the same k-points, another state, with opposed spins and no net moment, has a gap that is 0.06 eV wider."]}, "run_times": {"this_property": ["HSE06 single point with band energies (13 atoms, 48 k-points, bands at 6 k-points, spin-polarised): 55 s on 16 vCPUs (AMD EPYC).", "r²SCAN+U single point with independent-particle optics (13 atoms, 320 k-points, 118 bands, k·p interpolation between the k-points, spin-polarised): 1.8 min on 16 vCPUs (AMD EPYC).", "r²SCAN+U single point with independent-particle optics (13 atoms, 320 k-points, 1 k-point for the optics, 40 empty bands, spin-polarised): 1.7 min on 16 vCPUs (AMD EPYC).", "Together these used 70 vCPU-minutes."]}}